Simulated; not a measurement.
{"formula": "Ag2SnSe3", "space_group": "Imm2", "property": "point defect", "of": {"defect": "interstitial Se"}, "method": {"name": "HSE06 supercell at one k-point, with the atoms held where r²SCAN+rVV10 left them after a search in PBEsol, and corrected for its size", "program": "VASP 6.6.1, with our DFT code for the band gap and the permittivities, and pydefect 0.10.1 for the correction", "known_error": "This sort of defect wasn't checked systematically, but donors' levels deeper than 0.1 eV were 0.3 eV from measured ones on average, and anion vacancies' 0.5 eV; those tests had no host whose gap r²SCAN closes."}, "notes": ["Charges from 0 to −2 were calculated, in a supercell of 48 atoms whose images lie 10.4 Å apart. There, at one mean-value k-point, away from Γ, VASP relaxed nine defect structures with PBEsol, and then, with r²SCAN+rVV10, the best at each charge that the defect held. A relaxation stops, often at its first step in the second functional, once it is predicted to gain under 4 meV more in the first or 8 meV in the second, and that gain is counted. One that runs out of steps may have up to 50 meV left. The size correction (after Kumagai and Oba) uses a static permittivity of 10.0 to 13.0 by axis, from our DFT code's perturbation theory with r²SCAN. That functional gives this crystal next to no gap, so the permittivity is a rough one, from a coarse k-mesh that avoids the points of high symmetry, and with the response to a field in HSE06.", "VASP then ran HSE06 on one of the defect's structures and on the perfect cell, with the atoms held. Those are the states that were stable in r²SCAN or might become so, and the hybrid hasn't tested any other charge. The valence-band top is the perfect cell's highest level, moved by r²SCAN's step from its k-point to the true top, and the gap of 0.1 eV is HSE06's by our DFT code.", "Only its likeliest places were calculated, so a lower one may have been missed. Only the nearest neighbours are listed, so longer bonds may be left out.", "The values leave out spin–orbit coupling.", "The remaining notes are on the crystal's structure and ground state.", "r²SCAN+rVV10 puts Cu's and Ag's filled d levels too high, so such a compound's gap is typically 0.6 to 1.1 eV too narrow, and can close."], "caution": "Some of these results are doubtful; see the notes after them.", "values": {"host_band_gap_eV": 0.11, "stable_charges": [0], "further_charges_may_be_stable": true, "transition_levels": []}, "structure": {"cell": {"a": 4.216, "b": 12.638, "c": 6.156}, "sites": [["Ag", "4d", 0, 0.3357, 0], ["Sn", "2a", 0, 0, 0.0338], ["Se", "2b", 0, 0.5, 0.2707], ["Se", "4d", 0, 0.1679, 0.2512]], "relaxed_in": "r²SCAN+rVV10", "starting_structure": "a calculated one from the Open Quantum Materials Database"}, "ground_state": {"method": "r²SCAN+rVV10", "program": "our DFT code", "energy_above_hull_meV_per_atom": 34, "magnetic_order": "none"}, "notes_on_the_results": {"notes": ["The defect is neutral at every Fermi level, with no level found in the gap. No positive state was found to be stable in the gap. No negative state was found to be stable in the gap.", "Counting from the valence-band top, the study from r²SCAN+rVV10's energies, in the same gap, has no level in the gap.", "At a charge of 0, it has 1 Se at 2.32 Å, 1 Sn at 2.55 Å and 1 Ag at 2.83 Å, and one Se atom has moved 1.1 Å away from it.", "No run was made at a positive charge, since the search stops where PBEsol shows no level of the defect's own for more holes, so such a state isn't ruled out.", "In r²SCAN+rVV10 the crystal's bands meet or nearly do, so its step to the valence-band top is rough.", "The remaining notes are on the crystal's structure and ground state.", "Another structure of this formula, one built by analogy in space group Cc, lies 16 meV per atom below the crystal."]}, "run_times": {"this_property": ["Our DFT code, r²SCAN single point, 2 runs (6 atoms): 8 s (72 k-points) and 24 s (540 k-points) on 4 vCPUs (AMD EPYC).", "Our DFT code, r²SCAN single point with band energies, 2 runs (6 atoms, 320 k-points): 13 s (bands at 210 k-points) and 27 s (bands at 711 k-points) on 16 vCPUs (AMD EPYC).", "Our DFT code, r²SCAN single point with band energies, 3 runs (6 atoms): from 12 s (135 k-points, bands at 4 k-points) to 23 s (320 k-points, bands at 36 k-points) on 4 vCPUs (AMD EPYC), summing to 56 s.", "Our DFT code, HSE06 single point with band energies, 3 runs (6 atoms, 135 k-points): from 2.1 min (bands at 5 k-points) to 2.4 min (bands at 7 k-points) on 16 vCPUs (AMD EPYC), summing to 6.8 min.", "Our DFT code, HSE06 single point (6 atoms, 135 k-points): 65 s on 16 vCPUs (AMD EPYC).", "Our DFT code, r²SCAN DFPT permittivity and Born charges with their ground state, stopped by an error (6 atoms, 48 k-points): 79 s on 16 vCPUs (AMD EPYC).", "Our DFT code, HSE06 DFPT permittivity and Born charges with their ground state (6 atoms, 48 k-points): 24 min on 16 vCPUs (AMD EPYC).", "Our DFT code, r²SCAN DFPT Γ-point phonons with their ground state (6 atoms, 48 k-points): 8.5 min on 4 vCPUs (AMD EPYC).", "pydefect, finite-size charge corrections, 6 runs: 2 to 3 s each on 4 vCPUs, summing to 15 s.", "Its runs, timed or not, include those on the perfect crystal, and the semilocal search for the defect's structures."]}}